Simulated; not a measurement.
{"formula": "CuScO2", "space_group": "R-3m", "property": "lattice thermal conductivity", "of": {"temperature_K": 600}, "method": {"name": "the phonons' Boltzmann equation with three-phonon, four-phonon and isotope scattering, and wave-like tunnelling between branches, on forces from r²SCAN", "program": "The DFT code, phono3py 4.13 and FourPhonon 1.3, with our own scripts for the force constants", "known_error": "In our test of r²SCAN near 300 K on 7 crystals with such strongly damped phonons, it was typically a factor of 1.4 from the measured value, and mostly too low."}, "notes": ["The conductivity is a mean over directions, for the perfect lattice as it is at 0 K, whether or not that survives to this temperature.", "The force constants were fitted to the forces in 108 randomly displaced supercells, with Born charges found by perturbation theory with r²SCAN.", "The strongest bonds set the cubic forces' share, which says little of a loosely held atom.", "The carriers' medians are weighted by the heat that each mode carries, and that of the free path needn't be the product of the other two. These medians follow whichever modes still carry the heat, so more scattering can raise them.", "Branches are counted from the lowest at each wavevector.", "The phonons' mesh has 3,969 wavevectors, and a listed mode's share of the heat is that of all its equivalent wavevectors together. The modes nearest Γ also stand for the longer waves that the mesh misses, so their shares, and those of the lowest frequencies, depend on the mesh. The four-phonon rates are sampled at random, so the lifetime and share of a mode that is scattered mostly that way can be far off.", "Tunnelling between branches is in the conductivity, and is left out of the shares of the heat and of the medians. Tunnelling isn't calculated again for any figure in grains, with one isotope or without four-phonon scattering.", "The grains' walls are taken to scatter every phonon.", "Wavevectors q are in the reciprocal axes of the conventional cell.", "The remaining notes are on the crystal's structure and ground state.", "r²SCAN binds monovalent Cu in oxides too weakly against divalent Cu and the metal, by about 0.1 eV for each Cu atom in our test against measurement. So it makes Cu₂O unstable against CuO and Cu, though the real one is stable.", "r²SCAN puts Cu's and Ag's filled d levels too high, so such a compound's gap is typically 0.8 to 1.5 eV too narrow, and can close."], "caution": "Some of these results are doubtful; see the notes after them.", "values": {"conductivity_W_per_m_K": 9.7, "conductivity_by_axis_W_per_m_K": {"a": 8.3, "b": 8.3, "c": 12}, "isotopically_pure_conductivity_W_per_m_K": 9.7, "conductivity_in_100_nm_grains_W_per_m_K": 6.7, "lattice_thermal_diffusivity_mm2_per_s": 3.2, "isochoric_heat_capacity_MJ_per_m3_K": 3.04, "heat_carriers": {"median_free_path_nm": 25, "median_speed_km_per_s": 4.0, "median_lifetime_ps": 7.4, "percent_of_heat_capacity_that_carries_half_the_heat": 1.3}, "frequency_below_which_heat_is_carried_cm-1": {"50%": 75, "90%": 277}, "percent_of_heat_by_frequency_cm-1": {"0 to 50": 23, "50 to 100": 36, "100 to 150": 12, "150 to 200": 10, "200 to 250": 7, "250 to 300": 3, "300 to 350": 3, "350 to 400": 2, "over 400": 4}, "percent_of_heat_by_branch": {"1": 22, "2": 19, "3": 31, "4": 8, "5": 11, "6": 3, "7 to 12": 5}, "modes_that_carry_the_most_heat": [{"branch": 3, "at": "q = (1/21, 0, 1/3)", "equivalent_wavevectors": 6, "frequency_cm-1": 64, "speed_km_per_s": 8.3, "lifetime_ps": 24, "percent_of_heat": 3.5}, {"branch": 3, "at": "q = (0, 0, 1/3)", "equivalent_wavevectors": 2, "frequency_cm-1": 59, "speed_km_per_s": 9.1, "lifetime_ps": 42, "percent_of_heat": 3.3}, {"branch": 3, "at": "q = (0, 1/21, 1/3)", "equivalent_wavevectors": 6, "frequency_cm-1": 64, "speed_km_per_s": 8.3, "lifetime_ps": 21, "percent_of_heat": 3.1}, {"branch": 3, "at": "q = (1/21, 0, 0)", "equivalent_wavevectors": 6, "frequency_cm-1": 39, "speed_km_per_s": 6.3, "lifetime_ps": 36, "percent_of_heat": 3.0}, {"branch": 1, "at": "q = (1/21, 0, 0)", "equivalent_wavevectors": 6, "frequency_cm-1": 12, "speed_km_per_s": 2.1, "lifetime_ps": 210, "percent_of_heat": 2.0}, {"branch": 2, "at": "q = (1/21, 0, 0)", "equivalent_wavevectors": 6, "frequency_cm-1": 23, "speed_km_per_s": 3.9, "lifetime_ps": 57, "percent_of_heat": 1.9}, {"branch": 2, "at": "q = (1/21, 0, 1/3)", "equivalent_wavevectors": 6, "frequency_cm-1": 36, "speed_km_per_s": 4.6, "lifetime_ps": 35, "percent_of_heat": 1.6}, {"branch": 2, "at": "q = (1/21, 1/21, 1/3)", "equivalent_wavevectors": 12, "frequency_cm-1": 49, "speed_km_per_s": 4.2, "lifetime_ps": 26, "percent_of_heat": 1.5}], "heat_capacity_weighted_anharmonic_linewidth_percent_of_frequency": 4.4, "that_linewidth_without_four_phonon_scattering_percent": 2.3, "cubic_forces_at_classical_thermal_displacements_percent_of_harmonic": 27, "four_phonon_percent_of_heat_carrying_phonons_scattering": 26, "tunnelling_percent_of_conductivity": 3}, "structure": {"cell": {"a": 3.216, "c": 17.031}, "sites": [["Cu", "3a", 0, 0, 0], ["Sc", "3b", 0, 0, 0.5], ["O", "6c", 0, 0, 0.107]], "relaxed_in": "r²SCAN", "starting_structure": "a measured one from the Crystallography Open Database"}, "ground_state": {"method": "r²SCAN", "program": "dft", "energy_above_hull_meV_per_atom": 12, "magnetic_order": "none"}, "notes_on_the_results": {"notes": ["The conductivity would be 50% higher without four-phonon scattering, and unchanged in the relaxation-time approximation.", "Our own correction for the longest sound waves, which phono3py's mesh samples poorly, gives 10% of the conductivity.", "At 600 K its phonons are strongly damped. Heat then also shifts their frequencies, which is left out, and can change the value by a third or more.", "A separate calculation of its harmonic spectrum, by frozen waves, found no imaginary mode at its own wavevectors."]}, "run_times": {"this_property": ["Drawing of randomly displaced supercells: 1 s on 4 vCPUs (Intel Xeon).", "r²SCAN single point, 112 runs: from 4 s (16 atoms, 2×2×2 k-mesh) to 44 s (32 atoms, 18 k-points) on 4 vCPUs, summing to 29 min.", "r²SCAN DFPT permittivity and Born charges with their ground state (4 atoms, 338 k-points, 2,704-point k-mesh for the field's response in a reduced basis): 3.2 min on 16 vCPUs (Intel Xeon).", "phono3py and FourPhonon, phonon Boltzmann transport with three-phonon scattering and randomly sampled four-phonon processes, after a fit of force constants to given forces (4 atoms, 3,969 three-phonon q-points): 3.2 min on 16 vCPUs (AMD EPYC).", "Together these used 3.6 vCPU-hours."]}}